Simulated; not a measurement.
{"material": "amorphous Si₃₀Ge₁₉S₃₇Te₁₄", "nominal_atomic_percent": {"Ge": 19.0, "S": 37.0, "Si": 30.0, "Te": 14.0}, "how_its_cells_were_made": "A learned potential (a NEP) cooled 6 melts of about 100 atoms (starting temperature 1200 K) at 0.7 K/ps, under 0.3 GPa, and another, PET-MAD, annealed them. VASP, in r²SCAN+rVV10 without spin, then relaxed each glass's atoms and volume at 0 K. The melts were cooled under a load, which was chosen to bring six trial glasses near their measured densities. So fast a quench leaves more disorder than a real glass has, and the composition may really crystallise or unmix.", "cell": "Number 5 of 6. One cell's values scatter about the glass's.", "atoms_in_the_cell": {"Ge": 19, "S": 37, "Si": 30, "Te": 14}, "structure": {"method": "A learned potential's quench, last relaxed in r²SCAN+rVV10 by our DFT code.", "cubic_cell_side_angstrom": 14.001, "positions_angstrom": {"Ge": [[8.15, 9.27, 1.04], [3.79, 3.74, 10.47], [12.59, 4.97, 0.52], [2.0, 11.63, 1.46], [13.07, 3.18, 11.05], [1.97, 1.25, 3.55], [11.84, 9.42, 4.18], [2.53, 9.19, 1.55], [0.16, 12.05, 3.18], [6.23, 13.5, 13.72], [0.96, 8.11, 13.89], [1.02, 13.5, 4.96], [11.85, 8.49, 1.92], [1.26, 11.67, 13.11], [4.61, 1.0, 10.33], [2.08, 7.11, 11.92], [1.2, 2.58, 7.43], [13.95, 0.96, 10.61], [4.14, 7.98, 10.73]], "S": [[10.53, 11.31, 3.95], [12.37, 10.51, 0.95], [10.99, 0.83, 0.4], [8.46, 0.49, 2.33], [11.12, 7.9, 5.7], [7.76, 0.98, 12.77], [9.12, 13.73, 9.32], [4.34, 1.14, 6.39], [6.19, 3.57, 5.29], [6.66, 8.71, 9.17], [6.22, 7.37, 2.03], [8.15, 8.65, 4.16], [4.9, 6.86, 5.17], [5.86, 5.23, 12.96], [0.23, 1.76, 2.15], [6.91, 5.21, 9.74], [8.09, 6.52, 6.77], [12.48, 13.79, 9.41], [0.61, 6.58, 3.45], [9.23, 11.1, 13.83], [7.4, 8.45, 12.77], [9.69, 7.53, 9.59], [9.33, 10.78, 10.53], [9.01, 10.15, 7.18], [4.8, 10.67, 13.34], [3.27, 5.99, 1.24], [10.42, 2.14, 7.56], [4.86, 9.96, 4.27], [13.35, 10.54, 8.22], [6.96, 2.24, 8.4], [9.98, 5.9, 2.68], [11.03, 2.68, 3.39], [4.49, 2.85, 0.85], [8.92, 3.58, 0.54], [7.85, 0.34, 5.9], [4.03, 0.13, 12.55], [12.49, 10.27, 11.49]], "Si": [[6.38, 1.78, 6.43], [8.61, 1.05, 7.77], [4.41, 7.78, 0.92], [0.24, 3.81, 13.07], [5.16, 8.6, 12.81], [1.61, 8.48, 3.64], [13.63, 6.92, 1.54], [4.18, 3.24, 5.93], [10.78, 1.07, 9.4], [5.14, 5.74, 10.92], [7.77, 6.91, 8.87], [10.61, 0.72, 2.5], [10.62, 4.07, 1.77], [9.94, 7.41, 1.04], [3.48, 8.5, 5.1], [0.09, 9.82, 10.14], [6.06, 8.22, 3.99], [11.88, 12.95, 3.64], [3.26, 1.3, 0.14], [8.05, 10.52, 12.23], [2.22, 4.72, 12.11], [0.92, 10.32, 6.77], [3.96, 4.64, 13.72], [8.92, 1.45, 0.45], [0.11, 10.06, 4.56], [0.94, 1.79, 0.13], [13.6, 9.99, 13.31], [8.7, 9.37, 9.14], [6.12, 11.78, 12.0], [9.06, 8.31, 6.08]], "Te": [[13.74, 13.81, 12.98], [2.05, 0.59, 9.18], [12.66, 0.04, 5.81], [2.54, 3.7, 4.11], [5.48, 12.29, 9.67], [3.72, 13.67, 2.13], [13.32, 4.04, 8.65], [3.11, 4.53, 7.89], [10.57, 2.64, 11.34], [2.62, 8.56, 7.44], [2.26, 11.02, 10.82], [11.12, 6.49, 12.95], [0.27, 7.32, 10.0], [2.63, 12.15, 6.44]]}}, "density": {"method": "The volume that VASP's r²SCAN+rVV10 gave after the learned potential's quench.", "known_error": "It was about 4% under the measured density in 32 chalcogenide glasses and films.", "g_per_cm3": 3.14}, "thermal_conductivity": {"method": "Calculated by the harmonic theory of Allen and Feldman, in r²SCAN+rVV10 without spin, by our plane-wave PAW DFT code. That relaxed the cell's atoms again at its volume, to 0.003 eV/Å, and found its force constants by perturbation theory, at 300 eV and Γ. They were interpolated to 4×4×4 wavevectors, with the long-ranged forces of the Born charges. A mode's diffusivity sums its couplings to the others by the heat flux, and we gave that sum's delta function a Gaussian's standard deviation of 0.65 meV, which is four spacings of the lower half of the modes. The modes have Bose–Einstein statistics, and the structure is frozen at every temperature. Anharmonicity, the long free paths of sound waves, any electrons' heat and a film's interfaces are left out.", "known_error": "It usually reads low, and it failed its check on changes. For about 35 chalcogenide glasses and films at room temperature, it gave a median of about 0.75 of the measured value, and 0.6 to 1.15 for eight in ten. Most bulk selenides read about 0.7, as did Ge₂Sb₂Te₅, the best-measured film, while one laboratory's films and two Te-rich glasses mostly read high. It followed the changes among bulk Ge–Ga–Se glasses, but among like tellurides it did worse than assuming none. Other temperatures are unchecked, and many such glasses soften or crystallise below 600 K.", "cautions": ["Some of these results are doubtful; see the notes after them."], "at_300_k_w_per_m_k": 0.19, "along_x_y_and_z_at_300_k_w_per_m_k": [0.194, 0.177, 0.199], "by_temperature_w_per_m_k": {"100 K": 0.155, "150 K": 0.173, "200 K": 0.181, "250 K": 0.187, "300 K": 0.19, "400 K": 0.193, "500 K": 0.195, "600 K": 0.196}, "notes_on_the_results": {"cautions": ["In this cell, some interpolated modes away from Γ are imaginary, and are left out."]}}, "dielectric_response": {"method": "Perturbation theory in r²SCAN+rVV10 by our DFT code, on one shifted k-point, with the ions' part from the harmonic modes at Γ. One soft mode can dominate that part in a cell.", "known_error": "These weren't checked against measurements, and defect levels in a quenched cell's gap can inflate them. In 99 chalcogenide cells the electronic constant was a median 6% above that of a method in VASP, and the static one 9%. In this cell, the program warned that the k-points may be too few for this response.", "electronic_dielectric_constant": 7.63, "static_dielectric_constant": 10.5, "mean_born_charges_e": {"Ge": 1.0, "S": -1.62, "Si": 1.82, "Te": -0.99}}, "run_times": ["r²SCAN+rVV10 relaxation, perturbation theory with a field and Allen–Feldman sums in our DFT code (100 atoms): 565 s on 16 vCPUs (AMD EPYC)."]}